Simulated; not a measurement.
{"title": "BCl₃(g) → BCl₂* + Cl*, at the two atoms of one dimer (bare Ge and bare Ge) on otherwise Cl-covered Ge(001)-2×1", "sort": "dissociative adsorption", "process": "epitaxy on Ge from the vapour, or its doping, pretreatment or contamination", "equation": "BCl₃(g) → BCl₂* + Cl*", "surface": "Cl-covered Ge(001)-2×1: rows of dimers, eight to a cell. Each dangling bond bears Cl, except at the reacting site. The site is the two atoms of one dimer (Ge and Ge), which are bare. What it costs to uncover a site isn't counted. In the equation, * marks a group on the surface.", "molecules": ["boron trichloride"], "series": [{"series": "dissociative adsorption, as the cover of the other sites changes (reaction: BCl₃(g) → BCl₂* + Cl*; crystal: Ge; face: (001)-2×1; at the two atoms of one dimer (bare Ge and bare Ge))", "what_changes": "the cover of the other sites", "here": "Cl"}, {"series": "dissociative adsorption, as the crystal changes (reaction: BCl₃(g) → BCl₂* + Cl*; face: (001)-2×1; cover of the other sites: Cl; site: the two atoms of one dimer)", "what_changes": "the crystal", "here": "Ge, at the two atoms of one dimer (bare Ge and bare Ge)"}, {"series": "dissociative adsorption, as the reaction changes (crystal: Ge; face: (001)-2×1; cover of the other sites: Cl; at the two atoms of one dimer (bare Ge and bare Ge))", "what_changes": "the reaction", "here": "BCl₃(g) → BCl₂* + Cl*"}], "method": {"slab": "The slab has 7 atomic layers, and was built at the bulk's r²SCAN+rVV10 lattice constants. Its lowest two layers are held, as is the underside's ending of H. The top's reconstruction and cover were chosen, and weren't tested against others. For this record DFT relaxed all but the 64 held atoms of the slab's 158 (Ge₁₁₂H₃₂Cl₁₄), in a periodic cell of 16.00 by 16.00 Å at 90° (2.56 nm²) that is 27.5 Å high.", "dft": "Plane-wave PAW DFT in our DFT code, with a cutoff of 510 eV (around which the plane waves fade out), the single k-point (0.25, 0.25), Gaussian smearing of 0.02 eV and a dipole correction. Each gas is one molecule in a box, at the same cutoff. Structures were converged on r²SCAN+rVV10's own forces, to 0.03 eV/Å unless a doubt says otherwise, by our optimiser, in which a learned potential only chooses the next point. Each energy is then a single point with a search for lower electronic states, magnetic ones included. The values in HSE06-D3(BJ), rev-vdW-DF2 and RPBE are such single points on r²SCAN+rVV10's structures, and not those methods' own minima or saddles. RPBE has no dispersion term, so can put a state that dispersion binds, as it does a large adsorbed molecule, far too high.", "search": "Paths were searched with the potential PET-MAD (PET-MAD-S 1.6, learned from r²SCAN without spin), with D3(BJ) added. From 2 choices of reacting atoms it relaxed 98 poses with the bonds half made, tried to climb from 4 of them to saddles, and drove the bonds from 10 other starts, and found 10 paths, repeats included. 3 of the lowest paths were then tried in DFT. The record gives one that runs downhill from the gas if there is one, and otherwise the lowest, preferring those without side reactions. Each saddle has a negative curvature in DFT, and was followed down on both sides. A lower path, or another reaction altogether, may exist. Any barrier between the gas and the path's start wasn't searched for in DFT.", "clusters": "A value “on a cluster” is the slab's in HSE06-D3(BJ), plus the named method's less HSE06-D3(BJ)'s on H12BCl3Ge9, which is cut from each structure around the reacting atoms, with H on its 12 cut bonds. A gas is its own cluster. Those runs are our DFT code's, all-electron and scalar-relativistic, with the functionals in x2c-TZVPPall with added diffuse functions, and with no counterpoise correction. Whatever the cluster leaves out, such as most of a molecule's binding by dispersion, stays the hybrid's. As a test of the cut, the change from r²SCAN+rVV10 to HSE06-D3(BJ) in the barrier differs by 0.00 eV between cluster and slab, or 1% of that value.", "zero_point_terms": "They are harmonic, from the vibrations of 10 atoms at and around the reacting bonds, with all the others held. Each is for r²SCAN+rVV10's own states, and needn't suit a method whose value is between others.", "warnings": "The optimiser's points go through the program's interface for dynamics, which can warn of a trajectory's energy whenever the search jumps to an unrelated structure. A real change of electronic state at a given structure shows against its single point, and is then listed as a doubt."}, "known_errors": ["This sort of step missed our check against measurements. Against 3 measured activation energies of hydrides' and HCl's sticking on Si(001) and Ge(001), with zero-point terms added and the lowest of our mechanisms for each, r²SCAN+rVV10 was off by 0.33 eV on average (98% of their mean size), and too low in each. On the same structures the error was 0.26 eV (77%) in HSE06-D3(BJ), 0.21 eV (62%) in rev-vdW-DF2, 0.19 eV (57%) in RPBE. An apparent activation energy of sticking is only a rough measure of the saddle's energy from the gas.", "In 94 random steps of this kind, a second search with two to four times the tries found a path more than 0.1 eV lower, or one with no barrier, in 6, where barriers averaged 1.0 eV. Six slower ones hadn't ended, and neither search can find a mechanism that wasn't among its routes.", "On our structures, mostly of non-metals, VASP's single points repeated 133 of r²SCAN+rVV10's barriers to 0.008 eV on average (1% of their mean size), and 159 reaction energies to 0.012 eV (1%). A finer k-mesh moved such values by under 0.01 eV on average (under 1%), and by 0.17 eV at most.", "Energies are electronic ones, extrapolated to no smearing, with no zero-point, thermal or entropy terms and no spin–orbit coupling. They hold for this slab and coverage, and the slab's size wasn't varied for this case."], "doubts": ["Some of these results are doubtful; see the notes after them."], "reacting_bonds": {"site_and_mechanism": "BCl₂ goes to a surface Ge atom and Cl to the other", "bonds_to_form": ["B159–Ge12", "Cl160–Ge11"], "bonds_to_break": ["B159–Cl160"]}, "outcome": "One saddle was found on the path.", "values": [{"quantity": "barrier", "definition": "The energy of the saddle less that of the path's start.", "eV": {"r²SCAN+rVV10": 0.12, "HSE06-D3(BJ)": 0.12, "rev-vdW-DF2": 0.19, "RPBE": 0.27, "ωB97M-V on a cluster": 0.25}, "agreement": "The slab's 3 methods with dispersion span 0.07 eV, or 58% of r²SCAN+rVV10's value.", "zero_point_term_to_add_eV": {"r²SCAN+rVV10": -0.01}}, {"quantity": "saddle's energy from the gas", "definition": "The energy of the saddle less that of the reactants apart. It's negative where the saddle lies below the gas's level.", "eV": {"r²SCAN+rVV10": -0.43, "HSE06-D3(BJ)": -0.52, "rev-vdW-DF2": -0.3, "RPBE": 0.52, "ωB97M-V on a cluster": -0.39}, "agreement": "The slab's 3 methods with dispersion agree on the sign, and span 0.22 eV, or 51% of r²SCAN+rVV10's value. RPBE, without dispersion, has the opposite sign to r²SCAN+rVV10.", "zero_point_term_to_add_eV": {"r²SCAN+rVV10": 0.0}}, {"quantity": "reverse barrier", "definition": "The energy of the saddle less that of the path's end.", "eV": {"r²SCAN+rVV10": 0.78, "HSE06-D3(BJ)": 0.76, "rev-vdW-DF2": 0.51, "RPBE": 0.46, "ωB97M-V on a cluster": 0.86}, "agreement": "The slab's 3 methods with dispersion span 0.27 eV, or 35% of r²SCAN+rVV10's value.", "zero_point_term_to_add_eV": {"r²SCAN+rVV10": -0.02}}, {"quantity": "largest rise", "definition": "Each method's own largest rise from one state to a later one, between the reactants and the products, among the states that it calculated. In r²SCAN+rVV10 it's from the path's start to the saddle.", "eV": {"r²SCAN+rVV10": 0.12, "HSE06-D3(BJ)": 0.12, "rev-vdW-DF2": 0.19, "RPBE": 0.52, "ωB97M-V on a cluster": 0.25}, "agreement": "The slab's 3 methods with dispersion span 0.07 eV, or 58% of r²SCAN+rVV10's value.", "zero_point_term_to_add_eV": {"r²SCAN+rVV10": -0.01}}, {"quantity": "adsorption energy", "definition": "The energy of the path's start less that of the reactants apart. It's negative where the gas binds, before it reacts. Only places near the reacting sites were searched.", "eV": {"r²SCAN+rVV10": -0.56, "HSE06-D3(BJ)": -0.64, "rev-vdW-DF2": -0.49, "RPBE": 0.26, "ωB97M-V on a cluster": -0.65}, "agreement": "The slab's 3 methods with dispersion agree on the sign, and span 0.15 eV, or 27% of r²SCAN+rVV10's value. RPBE, without dispersion, has the opposite sign to r²SCAN+rVV10.", "zero_point_term_to_add_eV": {"r²SCAN+rVV10": 0.02}}, {"quantity": "reaction energy", "definition": "The energy of the path's end less that of the reactants apart. It's negative where the step releases energy. The product is the minimum in which this path ends, and may not be the lowest.", "eV": {"r²SCAN+rVV10": -1.22, "HSE06-D3(BJ)": -1.28, "rev-vdW-DF2": -0.81, "RPBE": 0.06, "ωB97M-V on a cluster": -1.26}, "agreement": "The slab's 3 methods with dispersion agree on the sign, and span 0.47 eV, or 39% of r²SCAN+rVV10's value. RPBE, without dispersion, has the opposite sign to r²SCAN+rVV10.", "zero_point_term_to_add_eV": {"r²SCAN+rVV10": 0.02}}, {"quantity": "reaction energy to the lowest product found", "definition": "The same equation's energy, to the lowest product of a separate search over sites and conformers, which a learned potential proposed and DFT relaxed. No path to that product was calculated. This case's series take this value. Its route or site, before it relaxed: BCl₂ goes to a surface Ge atom and Cl to the other. In it Ge11 is bonded to Cl160, Ge23, Ge27 and Ge12; Ge12 is bonded to B159, Ge24, Ge28 and Ge11; B159 is bonded to Cl162, Cl161 and Ge12; Cl160 is bonded to Ge11.", "eV": {"r²SCAN+rVV10": -1.37, "HSE06-D3(BJ)": -1.45, "rev-vdW-DF2": -0.96, "RPBE": -0.13}, "agreement": "The slab's 3 methods with dispersion agree on the sign, and span 0.49 eV, or 36% of r²SCAN+rVV10's value. RPBE, without dispersion, has the same sign as r²SCAN+rVV10."}], "rate_constants": {"about": "log₁₀ of rates in s⁻¹ over one saddle at one site, by harmonic transition-state theory. Each takes its method's energies, and r²SCAN+rVV10's quantum vibrations of the atoms that the zero-point terms cover, with those under 50 cm⁻¹ raised to that. The spread is that of the methods with dispersion. It isn't the whole error, since tunnelling, other paths, anharmonic motion and the other atoms' entropy are left out. None is given where a barrier is too low for the theory, or from a molecule that the method binds by under 3kT. They haven't been checked against measurements, and aren't rates of growth or etching.", "tables": [{"of": "From the gas over the saddle. It's for a free site and an ideal gas at 1 Torr, and holds while adsorbed molecules mostly desorb again. None is given where they would mostly fill the site.", "rates": [{"celsius": 300, "log10_per_second": {"r²SCAN+rVV10": 4.5, "HSE06-D3(BJ)": null, "rev-vdW-DF2": 3.4, "RPBE": -3.9, "ωB97M-V on a cluster": 4.2}}, {"celsius": 400, "log10_per_second": {"r²SCAN+rVV10": 4.1, "HSE06-D3(BJ)": null, "rev-vdW-DF2": 3.1, "RPBE": -3.1, "ωB97M-V on a cluster": 3.8}}, {"celsius": 500, "log10_per_second": {"r²SCAN+rVV10": 3.8, "HSE06-D3(BJ)": 4.3, "rev-vdW-DF2": 2.9, "RPBE": -2.5, "ωB97M-V on a cluster": 3.5}, "spread_in_decades": 1.4}]}, {"of": "From the path's start over the saddle. The molecule can desorb instead, so this doesn't rank gases by how readily they react.", "rates": [{"celsius": 300, "log10_per_second": {"r²SCAN+rVV10": 10.9, "HSE06-D3(BJ)": 10.9, "rev-vdW-DF2": 10.3, "RPBE": null, "ωB97M-V on a cluster": 9.7}, "spread_in_decades": 1.2}, {"celsius": 400, "log10_per_second": {"r²SCAN+rVV10": 11.0, "HSE06-D3(BJ)": 11.0, "rev-vdW-DF2": 10.5, "RPBE": null, "ωB97M-V on a cluster": 10.0}, "spread_in_decades": 1.0}, {"celsius": 500, "log10_per_second": {"r²SCAN+rVV10": 11.1, "HSE06-D3(BJ)": 11.1, "rev-vdW-DF2": 10.7, "RPBE": null, "ωB97M-V on a cluster": 10.3}, "spread_in_decades": 0.8}]}, {"of": "Backwards from the path's end over the saddle.", "rates": [{"celsius": 300, "log10_per_second": {"r²SCAN+rVV10": 5.9, "HSE06-D3(BJ)": 6.1, "rev-vdW-DF2": 8.4, "RPBE": 8.8, "ωB97M-V on a cluster": 5.2}, "spread_in_decades": 3.2}, {"celsius": 400, "log10_per_second": {"r²SCAN+rVV10": 6.9, "HSE06-D3(BJ)": 7.1, "rev-vdW-DF2": 9.0, "RPBE": 9.4, "ωB97M-V on a cluster": 6.3}, "spread_in_decades": 2.7}, {"celsius": 500, "log10_per_second": {"r²SCAN+rVV10": 7.7, "HSE06-D3(BJ)": 7.8, "rev-vdW-DF2": 9.5, "RPBE": 9.8, "ωB97M-V on a cluster": 7.2}, "spread_in_decades": 2.3}]}]}, "states": {"about": "All of these are r²SCAN+rVV10's, unless a key names another method. An atom's number is its place in the cell, and a bonded neighbour is any atom within about 1.3 times the sum of the covalent radii, which at a saddle can be a mere contact. Energies count from the surface before the step, with any arriving gas far away. An imaginary wavenumber is from DFT's curvature along a direction that the optimiser's model gave, so its size is a lower limit. Bader's charges are left out where their basins were doubtful, and on a slab with covalent bonds between like atoms, where their signs can mislead. Löwdin's are on another scale, and are too positive by the electrons that their orbitals miss, as their mean shows. A slab's gap and edges are those of the whole thin slab at its k-points, surface states and underside included, so they aren't the material's own. Those points omit Γ, so they can overstate even the slab's gap, and serve only to compare states. Where a molecule has no bound empty level, its LUMO is a state of its box. The dipole is the whole cell's, and is positive where its positive end is on top.", "in_order": [{"state": "the surface before the step", "is": "a minimum", "bonded_neighbours_Å": {"Ge11": "Ge23 2.43, Ge27 2.44, Ge12 2.53", "Ge12": "Ge11 2.53, Ge28 2.53, Ge24 2.53"}, "loewdin_charges_e": {"Ge11": 0.26, "Ge12": 0.01, "mean of all atoms": 0.03}, "gap_eV": {"r²SCAN+rVV10": 1.1, "HSE06-D3(BJ)": 1.51}, "band_edges_from_the_vacuum_eV": {"r²SCAN+rVV10": {"highest_filled": -6.46, "lowest_empty": -5.36}, "HSE06-D3(BJ)": {"highest_filled": -6.7, "lowest_empty": -5.19}}, "dipole_e_Å": -1.9}, {"state": "the arriving gas", "is": "a molecule of BCl₃", "lengths_Å": {"B159–Cl160": 1.74}, "bonded_neighbours_Å": {"B159": "Cl160 1.74, Cl161 1.74, Cl162 1.74", "Cl160": "B159 1.74"}, "loewdin_charges_e": {"B159": 0.2, "Cl160": 0.01, "mean of all atoms": 0.06}, "homo_lumo_gap_eV": {"r²SCAN+rVV10": 5.6, "HSE06-D3(BJ)": 6.52}}, {"state": "the path's start", "is": "a minimum", "energy_eV": -0.56, "lengths_Å": {"B159–Ge12": 3.55, "Cl160–Ge11": 2.69, "B159–Cl160": 1.8}, "bonded_neighbours_Å": {"Ge11": "Ge23 2.45, Ge27 2.45, Ge12 2.57, Cl160 2.69", "Ge12": "Ge28 2.53, Ge24 2.53, Ge11 2.57", "B159": "Cl161 1.72, Cl162 1.72, Cl160 1.80", "Cl160": "B159 1.80, Ge11 2.69"}, "loewdin_charges_e": {"Ge11": 0.23, "Ge12": -0.04, "B159": 0.17, "Cl160": 0.08, "mean of all atoms": 0.03}, "gap_eV": {"r²SCAN+rVV10": 1.5, "HSE06-D3(BJ)": 1.9}, "dipole_e_Å": -1.56}, {"state": "the saddle", "is": "a saddle", "energy_eV": -0.43, "lengths_Å": {"B159–Ge12": 2.82, "Cl160–Ge11": 2.47, "B159–Cl160": 1.88}, "angles_deg": {"Cl160–B159–Ge12": 96, "B159–Cl160–Ge11": 97}, "imaginary_wavenumber_per_cm": 114, "bonded_neighbours_Å": {"Ge11": "Ge27 2.44, Ge23 2.44, Ge12 2.52, Cl160 2.47", "Ge12": "Ge28 2.51, Ge24 2.52, Ge11 2.52", "B159": "Cl161 1.73, Cl162 1.73, Cl160 1.88", "Cl160": "B159 1.88, Ge11 2.47"}, "loewdin_charges_e": {"Ge11": 0.24, "Ge12": -0.03, "B159": 0.1, "Cl160": 0.08, "mean of all atoms": 0.03}, "gap_eV": {"r²SCAN+rVV10": 1.71, "HSE06-D3(BJ)": 2.11}, "dipole_e_Å": -1.71}, {"state": "the path's end", "is": "a minimum", "energy_eV": -1.22, "lengths_Å": {"B159–Ge12": 2.07, "Cl160–Ge11": 2.17, "B159–Cl160": 3.46}, "bonded_neighbours_Å": {"Ge11": "Cl160 2.17, Ge23 2.44, Ge27 2.44, Ge12 2.53", "Ge12": "B159 2.07, Ge28 2.46, Ge24 2.46, Ge11 2.53", "B159": "Cl162 1.73, Cl161 1.73, Ge12 2.07", "Cl160": "Ge11 2.17"}, "loewdin_charges_e": {"Ge11": 0.32, "Ge12": 0.1, "B159": 0.02, "Cl160": -0.22, "mean of all atoms": 0.03}, "gap_eV": {"r²SCAN+rVV10": 1.75, "HSE06-D3(BJ)": 2.15}, "dipole_e_Å": -1.87}]}, "structures": {"about": "Positions in Å of the reacting groups and the atoms that hold them, with the vacuum along +z. The slab is periodic in its plane, so two bonded atoms may be printed a cell apart. The minima and saddles are r²SCAN+rVV10's.", "the path's start": "Ge11 9.05 8.00 15.12; Ge12 11.52 8.00 15.82; Ge23 8.09 6.00 14.08; Ge24 11.89 6.15 14.14; Ge27 8.09 10.00 14.08; Ge28 11.89 9.85 14.14; B159 9.30 8.00 18.60; Cl160 7.85 8.00 17.53; Cl161 9.94 9.51 19.11; Cl162 9.94 6.49 19.10", "the saddle": "Ge11 8.96 8.00 15.09; Ge12 11.40 8.00 15.75; Ge23 8.08 5.97 14.07; Ge24 11.90 6.12 14.16; Ge27 8.08 10.03 14.06; Ge28 11.90 9.88 14.15; B159 10.01 8.00 18.21; Cl160 8.28 8.01 17.46; Cl161 10.52 9.52 18.86; Cl162 10.51 6.46 18.83", "the path's end": "Ge11 8.75 8.00 15.29; Ge12 11.27 8.00 15.47; Ge23 8.10 5.98 14.07; Ge24 11.91 6.03 14.15; Ge27 8.10 10.02 14.08; Ge28 11.90 9.97 14.14; B159 11.31 8.01 17.53; Cl160 7.86 8.00 17.27; Cl161 11.17 9.51 18.36; Cl162 11.23 6.51 18.38"}, "notes_on_the_results": {"doubts": ["One of the potential's lowest adsorbed complexes reacted as DFT relaxed it, by this step or another, so there may be a way with no barrier, or a deeper well before the saddle."]}, "run_times": ["relaxations with the learned potential PET-MAD and D3(BJ) (158 atoms): 47 s on 8 vCPUs (AMD EPYC).", "r²SCAN+rVV10 relaxation in our DFT code, with the learned potential PET-MAD choosing the steps, 9 runs (158 to 162 atoms): 113 to 684 s each on 16 vCPUs (AMD EPYC, Intel Xeon).", "r²SCAN+rVV10 single point in our DFT code, with a search for lower electronic states, 12 runs (158 to 162 atoms): 208 to 825 s each on 16 vCPUs (AMD EPYC, Intel Xeon).", "search for the step's paths with the learned potential PET-MAD and D3(BJ) (162 atoms): 1,941 s on 16 vCPUs (AMD EPYC).", "r²SCAN+rVV10 relaxation of a molecule in our DFT code, with the learned potential PET-MAD choosing the steps (4 atoms): 14 s on 8 vCPUs (AMD EPYC).", "r²SCAN+rVV10 single point of a molecule in our DFT code, with a search for lower electronic states (4 atoms): 15 s on 8 vCPUs (AMD EPYC).", "r²SCAN+rVV10 search for saddles and their ends in our DFT code, with the learned potential PET-MAD choosing the steps (162 atoms): 4,015 s on 16 vCPUs (AMD EPYC).", "search for the lowest product with the learned potential PET-MAD and D3(BJ) (162 atoms): 553 s on 16 vCPUs (AMD EPYC).", "rev-vdW-DF2 single point in our DFT code, with a search for lower electronic states, 2 runs (158 to 162 atoms): 143 to 303 s each on 16 vCPUs (AMD EPYC, Intel Xeon).", "RPBE single point in our DFT code, with a search for lower electronic states, 2 runs (158 to 162 atoms): 154 to 155 s each on 16 vCPUs (AMD EPYC).", "HSE06-D3(BJ) single point in our DFT code, with a search for lower electronic states (162 atoms): 46 s on one H100.", "ωB97M-V single point in our DFT code, with a search for lower electronic states (162 atoms): 149 s on one H100.", "rev-vdW-DF2 single point of a molecule in our DFT code, with a search for lower electronic states (4 atoms): 17 s on 8 vCPUs (AMD EPYC).", "RPBE single point of a molecule in our DFT code, with a search for lower electronic states (4 atoms): 9 s on 8 vCPUs (AMD EPYC).", "HSE06-D3(BJ) single point of a molecule in our DFT code, with a search for lower electronic states (4 atoms): 21 s on 8 vCPUs (AMD EPYC).", "HSE06-D3(BJ) single point in our DFT code, with a search for lower electronic states (158 atoms): 40 s on one H200.", "rev-vdW-DF2 single points on 3 structures in our DFT code, with a search for lower electronic states (162 atoms): 1,105 s on 16 vCPUs (Intel Xeon 6975P-C).", "RPBE single points on 3 structures in our DFT code, with a search for lower electronic states (162 atoms): 1,143 s on 16 vCPUs (AMD EPYC 9755).", "HSE06-D3(BJ) single points on 3 structures in our DFT code, with a search for lower electronic states (162 atoms): 129 s on one H100.", "r²SCAN+rVV10 force constants by finite differences in our DFT code, 4 runs (158 to 162 atoms): 837 to 5,998 s each on 16 vCPUs (AMD EPYC, Intel Xeon).", "r²SCAN+rVV10 force constants by finite differences in our DFT code (4 atoms): 60 s on 8 vCPUs (AMD EPYC).", "single points of a molecule or a capped cluster in HSE06-D3(BJ), ωB97M-V, r²SCAN+rVV10, in a triple-zeta basis, in our DFT code, 2 runs (4 to 21 atoms): 8 to 35 s each on 8 vCPUs (AMD EPYC).", "single points of a molecule or a capped cluster in HSE06-D3(BJ), ωB97M-V, r²SCAN+rVV10, in a triple-zeta basis, in our DFT code, 3 runs (25 atoms): 34 to 51 s each on 16 vCPUs (AMD EPYC, Intel Xeon)."]}